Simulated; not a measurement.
{"formula": "Ba2ZnSe3", "space_group": "Pnma", "property": "surface energy and band edges", "of": {"face": "(1 0 0)", "termination": "half a plane of Ba, with Se at 0.62 Å beneath it as cut"}, "method": {"name": "r²SCAN+rVV10 on a slab, with HSE06 for the band edges that are marked so", "program": "dft", "known_error": "In our tests on ten faces, ionisation energies were on average 0.4 eV off in HSE06 and 0.8 in r²SCAN, and up to 1.1 and 1.7 too low (MgO), and seven faces' affinities 0.3 and 0.4 eV off on average, and up to 0.9 and 1.2; the surface energy is untested."}, "notes": ["The band edges are the crystal's own, and leave out the face's states in the gap.", "The cut leaves half of one plane on each side, and a face that ends in a whole plane can have very different values.", "The cut breaks 12.9 Ba–Se (3.26 to 3.39 Å) and 2.6 Zn–Se (2.45 Å) bonds per nm², for the two new faces together.", "The slab is bare and stoichiometric. A learned potential (PET-OMat) chose its cut and starting positions, from which r²SCAN+rVV10 relaxed it, with its middle held. A reconstruction may have been missed.", "The remaining notes are on the crystal's structure and ground state.", "The gap in r²SCAN+rVV10 is typically 20 to 30% too narrow, by our tests."], "values": {"surface_energy_J_per_m2": 0.76, "ionisation_energy_eV": 4.64, "electron_affinity_eV": 2.52, "ionisation_energy_hse06_eV": 4.91, "electron_affinity_hse06_eV": 2.29, "gap_at_face_eV": 1.99, "filled_surface_states_above_valence_top_eV": 0.13, "tensile_surface_stress_averaged_over_directions_N_per_m": 0.2, "outer_atoms_move_out_from_slab_middle_A": {"Ba": -0.48}}, "structure": {"cell": {"a": 9.105, "b": 4.402, "c": 17.648}, "sites": [["Ba", "4c", 0.0816, 0.25, 0.2121], ["Ba", "4c", 0.2505, 0.25, 0.9562], ["Zn", "4c", 0.1372, 0.25, 0.6355], ["Se", "4c", 0.1823, 0.25, 0.7731], ["Se", "4c", 0.375, 0.25, 0.5708], ["Se", "4c", 0.4934, 0.25, 0.1017]], "relaxed_in": "r²SCAN+rVV10", "starting_structure": "a calculated one from the Materials Project", "slab": {"atoms": 72, "thickness_A": 27.3, "surface_cell": {"a": 4.4, "b": 17.65, "gamma": 90.0}}}, "ground_state": {"method": "r²SCAN+rVV10", "program": "dft", "energy_above_hull_meV_per_atom": 0, "magnetic_order": "none"}, "notes_on_the_results": {"notes": ["Another cut of this face gives 0.72 J/m²."]}, "run_times": {"this_property": ["The learned potential PET-OMat, first guess at the structure, which DFT may not use (24 atoms): 12 s on 4 vCPUs (AMD EPYC).", "The learned potential PET-OMat, screening and relaxations of candidate slabs, 3 runs (at most 128 atoms): from 61 s (1 face) to 6.5 min (14 faces) on 16 vCPUs, summing to 9.0 min.", "r²SCAN+rVV10 single point, 13 runs (cell with vacuum): from 10 s (48 atoms, 3 k-points) to 1.8 min (72 atoms, 10 k-points) on 16 vCPUs, summing to 11 min.", "r²SCAN+rVV10 single point, 5 runs (24 atoms): from 20 s (30 k-points) to 71 s (6 k-points, cell with vacuum) on 4 vCPUs, summing to 3.7 min.", "r²SCAN+rVV10 single point (48 atoms, 10 k-points, cell with vacuum): 4 s on one H100 GPU.", "r²SCAN+rVV10 relaxation in a fixed cell, 2 runs (cell with vacuum): 84 s (48 atoms, 4 k-points, 4 steps) and 96 s (24 atoms, 8 k-points, 5 steps) on 4 vCPUs.", "r²SCAN+rVV10 relaxation in a fixed cell, 8 runs (cell with vacuum): from 32 s (48 atoms, 4 k-points, 5 steps) to 2.3 min (72 atoms, 4 k-points, 5 steps) on 16 vCPUs, summing to 8.7 min.", "r²SCAN+rVV10 single point with band energies, 5 runs (cell with vacuum): from 72 s (48 atoms, 15 k-points, bands at 21 k-points) to 6.3 min (72 atoms, 10 k-points, bands at 21 k-points) on 16 vCPUs, summing to 15 min.", "r²SCAN+rVV10 single point with band energies (24 atoms, 18 k-points, bands at 1 k-point): 17 s on 4 vCPUs (AMD EPYC).", "HSE06 single point (24 atoms, 18 k-points): 29 s on 32 vCPUs (Intel Xeon).", "HSE06 single point, 5 runs (cell with vacuum): from 64 s (24 atoms, 6 k-points) to 4.4 min (48 atoms, 3 k-points) on 16 vCPUs, summing to 12 min.", "Together these used 15 vCPU-hours and 4 s of an H100.", "These runs were for 5 cuts of its faces together."]}}